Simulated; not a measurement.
{"formula": "Sr(OH)I", "space_group": "Pnma", "property": "band gap", "method": {"name": "HSE06, without phonons or spin–orbit coupling, but for the values that name the coupling", "program": "dft"}, "notes": ["The change that spin–orbit coupling makes to the gap is from HSE06 made self-consistent with it."], "structure": {"cell": {"a": 7.754, "b": 4.26, "c": 10.823}, "sites": [["Sr", "4c", 0.1779, 0.25, 0.0792], ["O", "4c", 0.3678, 0.25, 0.4692], ["H", "4c", 0.2834, 0.25, 0.4037], ["I", "4c", 0.4736, 0.25, 0.8203]], "relaxed_in": "r²SCAN", "starting_structure": "a calculated one from the Materials Project"}, "values": {"band_gap_eV": 4.87, "gap_type": "direct", "valence_top_at": "Γ", "conduction_bottom_at": "Γ", "least_direct_gap_eV": 4.87, "band_gap_with_spin_orbit_eV": 4.72, "least_direct_gap_with_spin_orbit_eV": 4.72}, "ground_state": {"method": "r²SCAN", "program": "dft", "energy_above_hull_meV_per_atom": 0, "band_gap_eV": 4.54, "band_gap_with_spin_orbit_eV": 4.36, "magnetic_order": "none"}, "notes_on_the_results": {"on_the_method": {"known_error": "In our tests on crystals other than halides to which it gave 4 to 6 eV, HSE06 missed 14 measured band gaps by 0.4 eV on average, nearly always too narrow, and 28 edges of absorption by as much, either way."}}, "run_times": {"this_property": ["HSE06 single point with band energies (16 atoms, 20 k-points, bands at 5 k-points): 14 s on 16 vCPUs (AMD EPYC).", "HSE06 single point (16 atoms, 18 k-points): 23 s on 16 vCPUs (Intel Xeon).", "HSE06+SOC single point (16 atoms, 18 k-points): 49 s on 16 vCPUs (AMD EPYC).", "Together these used 23 vCPU-minutes."]}}